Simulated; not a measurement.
{"formula": "Zr3Be2B4", "space_group": "C2/m", "property": "orbital make-up of the electronic states", "method": {"name": "r²SCAN, with Löwdin's projections of the states", "program": "our DFT code", "known_error": "In our tests on 61 crystals, our DFT code and VASP agreed within 0.05 eV on a centre and 1 point on a share nine times in ten, but another choice of orbitals often changes a share by 10 to 60% of itself, and typically moves a centre by 0.1 eV, or by 0.3 for an early metal's d and 0.7 for a metal's p."}, "notes": ["Our DFT code projects the states on free atoms' orbitals, made orthogonal by Löwdin's method, and our own script averages over energy, so counts and shares are approximate.", "A shell's centre is the mean energy of the middle 80% of its filled states, over all its element's atoms, and its marks are the means around their 10% and 90% points. Its count includes its share of the bonds, so a formally empty shell has one too.", "Energies are from the Fermi level, and states are counted down to −17 eV. A shell may have gaps between its marks, so its centre is a mean and needn't be a level. Weight in a distant band can pull a mark far out, and the centre too.", "Densities of states are of both spins, and are converged to about 5%, except beside narrow peaks and in dips. Those at the Fermi level are averaged over about 0.1 eV, so beside a steep edge they take in its tail.", "The rest of the states lies in shells that aren't named, such as most elements' outer s, or in no orbital, as between the atoms. Most metals' empty p shells aren't projected on, so their neighbours' counts and shares take in part of that weight."], "structure": {"cell": {"a": 9.097, "b": 3.307, "c": 6.766, "beta": 98.17}, "sites": [["Zr", "2a", 0, 0, 0], ["Zr", "4i", 0.3356, 0, 0.3311], ["Be", "4i", 0.3883, 0, 0.7223], ["B", "4i", 0.0522, 0, 0.3977], ["B", "4i", 0.2759, 0, 0.9516]], "relaxed_in": "r²SCAN", "starting_structure": "a calculated one from the Alexandria database"}, "values": {"filled_shells": {"Zr 4d": {"electrons_per_atom": 2.9, "centre_eV": -2.3, "lower_mark_eV": -6.7, "upper_mark_eV": -0.5}, "B 2p": {"electrons_per_atom": 2.5, "centre_eV": -3.04, "lower_mark_eV": -6.7, "upper_mark_eV": -1.1}}, "states_at_the_fermi_level_per_eV_per_atom": 0.29, "mean_states_per_eV_per_atom_in_ranges_from_the_fermi_level": {"−1.5 to 0 eV": 0.5, "−0.3 to 0 eV": 0.31, "0 to 0.3 eV": 0.28, "0 to 1.5 eV": 0.15}, "shares_at_the_fermi_level_percent": {"Zr 4d": 65, "B 2p": 17, "the rest": 18}, "states_at_the_fermi_level_per_eV_per_atom_of_its_element": {"Zr 4d": 0.56, "B 2p": 0.11}}, "ground_state": {"method": "r²SCAN", "program": "our DFT code", "energy_above_hull_meV_per_atom": 12, "magnetic_order": "none"}, "notes_on_the_results": {"notes": ["Within 1.5 eV of the Fermi level the density of states, per eV and atom and averaged over about 0.1 eV, is highest (0.74) at −1.40 eV. Within 1.5 eV of the Fermi level it is lowest (0.052) at +1.20 eV."]}, "run_times": {"this_property": ["Our DFT code, r²SCAN single point with density of states (9 atoms, 726 k-points, 4,410-point k-mesh for the density of states): 16 s on 16 vCPUs (AMD EPYC)."]}}